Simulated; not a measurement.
{"formula": "C14H12F2MgO6", "space_group": "P2_1/c", "property": "electric field gradients and quadrupole couplings", "method": {"name": "r²SCAN+rVV10", "program": "dft", "known_error": "In our tests on 74 crystals, 83 quadrupole couplings of various elements lay typically 10% from the measured ones, and within 25% four times in five, though small ones can be far off."}, "notes": ["The gradients are for atoms at rest. Vzz is the tensor's principal value of largest size. A coupling is the size of eQVzz/h, for the isotope's tabulated quadrupole moment Q (Stone, IAEA, INDC(NDS)-0833, 2021). A site's number counts its element's sites in the structure's order.", "Our tests had no ²H. Where water or a CH₃, NH₃ or NH₄ group turns, a measured coupling is an average, and can be far smaller.", "The remaining notes are on the crystal's structure and ground state.", "The gap in r²SCAN+rVV10 is typically 20 to 30% too narrow, by our tests."], "values": {"sites": {"Mg": {"Vzz_1e21_V_per_m2": 0.69, "asymmetry": 0.72, "Vzz_axis": "towards a neighbouring O", "isotope": "25Mg", "quadrupole_coupling_size_MHz": 3.34, "highest_NQR_line_MHz": 0.925}, "H1": {"Vzz_1e21_V_per_m2": 3.43, "asymmetry": 0.15, "isotope": "2H", "quadrupole_coupling_size_MHz": 0.237, "highest_NQR_line_MHz": 0.187}, "H2": {"Vzz_1e21_V_per_m2": 3.62, "asymmetry": 0.11, "isotope": "2H", "quadrupole_coupling_size_MHz": 0.25, "highest_NQR_line_MHz": 0.195}, "H3": {"Vzz_1e21_V_per_m2": 2.82, "asymmetry": 0.06, "isotope": "2H", "quadrupole_coupling_size_MHz": 0.195, "highest_NQR_line_MHz": 0.149}, "H4": {"Vzz_1e21_V_per_m2": 2.88, "asymmetry": 0.04, "isotope": "2H", "quadrupole_coupling_size_MHz": 0.199, "highest_NQR_line_MHz": 0.152}, "H5": {"Vzz_1e21_V_per_m2": 2.92, "asymmetry": 0.07, "isotope": "2H", "quadrupole_coupling_size_MHz": 0.201, "highest_NQR_line_MHz": 0.154}, "H6": {"Vzz_1e21_V_per_m2": 2.91, "asymmetry": 0.07, "isotope": "2H", "quadrupole_coupling_size_MHz": 0.201, "highest_NQR_line_MHz": 0.154}, "C1": {"Vzz_1e21_V_per_m2": 4.01, "asymmetry": 0.49}, "C2": {"Vzz_1e21_V_per_m2": 1.9, "asymmetry": 0.58}, "C3": {"Vzz_1e21_V_per_m2": 3.43, "asymmetry": 0.07}, "C4": {"Vzz_1e21_V_per_m2": 3.44, "asymmetry": 0.03}, "C5": {"Vzz_1e21_V_per_m2": 2.12, "asymmetry": 0.32}, "C6": {"Vzz_1e21_V_per_m2": 2.14, "asymmetry": 0.26}, "C7": {"Vzz_1e21_V_per_m2": -4.66, "asymmetry": 0.71}, "O1": {"Vzz_1e21_V_per_m2": -13.6, "asymmetry": 0.8, "isotope": "17O", "quadrupole_coupling_size_MHz": 8.41, "highest_NQR_line_MHz": 2.3}, "O2": {"Vzz_1e21_V_per_m2": -12.8, "asymmetry": 0.76, "isotope": "17O", "quadrupole_coupling_size_MHz": 7.91, "highest_NQR_line_MHz": 2.18}, "O3": {"Vzz_1e21_V_per_m2": -13.7, "asymmetry": 0.46, "isotope": "17O", "quadrupole_coupling_size_MHz": 8.49, "highest_NQR_line_MHz": 2.45}, "F": {"Vzz_1e21_V_per_m2": 27.0, "asymmetry": 0.2}}}, "structure": {"cell": {"a": 14.773, "b": 6.618, "c": 7.112, "beta": 100.89}, "sites": [["Mg", "2a", 0, 0, 0], ["H", "4e", 0.0306, 0.143, 0.4038], ["H", "4e", 0.0747, 0.1289, 0.621], ["H", "4e", 0.2085, 0.1208, 0.9164], ["H", "4e", 0.2522, 0.0162, 0.3881], ["H", "4e", 0.3735, 0.1666, 0.08], ["H", "4e", 0.4163, -0.0293, 0.561], ["C", "4e", 0.1254, 0.7298, 0.287], ["C", "4e", 0.2217, 0.7005, 0.3893], ["C", "4e", 0.2549, 0.5073, 0.4438], ["C", "4e", 0.2794, 0.6322, 0.9308], ["C", "4e", 0.3455, 0.4807, 0.5353], ["C", "4e", 0.3699, 0.6559, 0.0251], ["C", "4e", 0.4008, 0.6506, 0.5738], ["O", "4e", 0.0649, 0.2207, 0.5116], ["O", "4e", 0.0687, 0.5816, 0.2813], ["O", "4e", 0.103, 0.6035, 0.7092], ["F", "4e", 0.4887, 0.6265, 0.6662]], "relaxed_in": "r²SCAN+rVV10", "starting_structure": "a measured one from the Crystallography Open Database"}, "ground_state": {"method": "r²SCAN+rVV10", "program": "dft", "energy_above_hull_meV_per_atom": 216, "magnetic_order": "none"}, "run_times": {"this_property": ["r²SCAN+rVV10 single point with electric field gradients (70 atoms, 60 k-points): 21 s on 16 vCPUs (AMD EPYC)."]}}